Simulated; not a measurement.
{"formula": "YbZr4S8", "space_group": "R-3m", "property": "Bader charges", "method": {"name": "r²SCAN, with Bader's analysis of the density", "program": "our DFT code", "known_error": "In our tests on over 100 crystals, our DFT code's and VASP's mean charges of an element differed by 0.01 e in the median, and by about 0.3 e at most, in perchlorates, where our DFT code's match a calculation with all the electrons."}, "notes": ["Sites are numbered by element in the order of the structure's list, and are given only where an element's atoms differ by 0.05 e or more.", "A Bader charge is not an oxidation state: in a salt it's usually smaller, and in an alloy it also counts how the atoms share the space.", "Our own script averages the atoms' charges, and gives any maximum of the density on a bond between two like atoms of a non-metal or metalloid to those atoms.", "Electrons between the atoms, as in an electride, count as an atom's unless the density has a maximum there.", "The values leave out spin–orbit coupling.", "The remaining notes are on the crystal's structure and ground state.", "r²SCAN binds trivalent Yb too weakly, by about 0.6 eV for each Yb atom beyond its usual error, and divalent YbCl₂ by 0.4, in our tests against measurement. It also puts Yb's filled 4f levels too high, which narrows the gap of a compound of divalent Yb or closes it."], "structure": {"cell": {"a": 7.305, "c": 19.205}, "sites": [["Yb", "3a", 0, 0, 0], ["Zr", "3b", 0, 0, 0.5], ["Zr", "9d", 0.5, 0, 0.5], ["S", "6c", 0, 0, 0.2425], ["S", "18h", 0.1651, 0.8349, 0.579]], "relaxed_in": "r²SCAN", "starting_structure": "a guess, made by putting other elements into another crystal's structure, and relaxing or resizing it with learned potentials"}, "values": {"mean_charges_e": {"Yb": 1.63, "Zr": 2.06, "S": -1.23}, "charges_of_unlike_sites_e": {"S1": -1.15, "S2": -1.26}, "mean_basin_volumes_Å3": {"Yb": 15.2, "Zr": 12.8, "S": 28.6}}, "ground_state": {"method": "r²SCAN", "program": "our DFT code", "energy_above_hull_meV_per_atom": 0, "magnetic_order": "none"}, "run_times": {"this_property": ["Our DFT code, r²SCAN single point with Bader charges (13 atoms, 7×7×7 k-mesh): 19 s on 4 vCPUs (AMD EPYC)."]}}